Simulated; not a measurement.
{"formula": "HfNbV4", "space_group": "F-43m", "property": "magnetic ground state among collinear orders", "method": {"name": "r²SCAN", "program": "dft", "known_error": "On metals of V to Ni other than oxides and halides in our tests, it told rightly whether a magnet has a net moment or is an antiferromagnet in 82 of 96, made strong magnets' net moments 14% too large on average, and gave moments to 13 of 22 that have no magnetic order. Its competing phases and elements may have used any of our builds. Put on one zero, their energies agreed within 0.13 meV per atom in nine of ten, but about one magnetic run in fifty ended in another state."}, "notes": ["The moments are spins alone, and a site's is that within a sphere whose radius is about 0.4 of its atom's shortest bond.", "The values with spin–orbit coupling rest on a further run, with no atom moved and the spins started along c. All the others leave it out.", "Moments that are too large can reverse the polarisation's sign, as they do in iron.", "In our tests r²SCAN made most magnetic metals' net moments too large, a few by over half. A weak moment can be several times too large, and even a large one may not be real."], "caution": "Some of these results are doubtful; see the notes after them.", "values": {"magnetic_order": "ferromagnetic", "kind_of_order_is_decided_in_this_method": false, "net_moment_μB_per_formula_unit": 1.83, "magnetisation_T": 0.23, "site_moments_μB": {"Hf": 0.1, "V": 0.26}, "spin_polarisation_at_fermi_level_percent": -40, "with_spin_orbit": {"sizes_of_spin_moments_μB": {"V": 0.27}, "net_spin_moment_μB_per_formula_unit": 1.76}, "without_it_on_the_same_k_points": {"sizes_of_spin_moments_μB": {"V": 0.29}, "net_spin_moment_μB_per_formula_unit": 1.95}, "list_of_orders": [{"order": "parallel spins", "energy_meV_per_magnetic_atom": 0}, {"order": "spins opposed in 2/3 of the V–V pairs at 2.55 Å", "energy_meV_per_magnetic_atom": 4.2}, {"order": "no moments", "energy_meV_per_magnetic_atom": 5.0}]}, "structure": {"cell": {"a": 7.208}, "sites": [["Hf", "4a", 0, 0, 0], ["Nb", "4c", 0.25, 0.25, 0.25], ["V", "16e", 0.6252, 0.6252, 0.6252]], "relaxed_in": "r²SCAN", "starting_structure": "a calculated one from the Alexandria database"}, "ground_state": {"method": "r²SCAN", "program": "dft", "energy_above_hull_meV_per_atom": 30}, "notes_on_the_results": {"notes": ["By their coarse meshes of k-points, the list's energies can be several meV off.", "The polarisation is averaged over about 0.1 eV, and is negative since it favours the minority spin.", "The magnetic order is undecided, since the lowest states are too close to rank with confidence. One of them has opposed spins and no net moment, and the values are for another. DFT often gives a metal weak moments that the real one lacks, so this one's may not be real.", "This is the lowest state found from eight collinear starts. The list's distances and energies, per V, are from rougher runs with fewer k-points, on the structure relaxed from parallel spins. With the two compared states relaxed and with the full k-points, the best other state lies 0.3 meV per V higher."]}}